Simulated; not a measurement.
{"formula": "CdZn3Se4", "space_group": "P-4m2", "property": "doping limits", "method": {"name": "r²SCAN+rVV10 supercells of the charged native defects, at one k-point, corrected for their size, and set against HSE06's band edges", "program": "VASP 6.6.1, with our DFT code for the band edges and the permittivity, and pydefect 0.10.1 for the correction", "known_error": "Where two crystals' limits differed by 0.75 eV or more, the one with the lower value had reached the higher measured carrier density in 26 of 26 p-type pairs, mostly against three oxides, and 36 of 47 n-type ones, and in wide gaps the limits can be too hopeful by 0.7 eV or more."}, "notes": ["The limits are from vacancies of Cd, Zn and Se; interstitial Cd, Zn and Se; the antisites Se on Cd, Se on Zn, Cd on Se and Zn on Se. Net charges are in brackets, with any spin. With its electrons paired, each is taken at its usual charges, or, if it has none, at growing charges of both signs, up to one that is too great for it, and beyond 4 only as far as its ions' full charges lead. Unpaired electrons are tried where one of those states has a level for them. A listed state needn't be the defect's stable one anywhere in the gap, and at a high charge may include carriers that the host traps beside it. The supercell has 64 atoms, and its images lie 11.5 Å apart. There, at one mean-value k-point, away from Γ, VASP relaxed 68 defect structures with PBEsol, and then, with r²SCAN+rVV10, each defect's best at each charge that it held. A relaxation stops, often at its first step in the second functional, once it is predicted to gain under 4 meV more in the first or 8 meV in the second, and that gain is counted. One that runs out of steps may have up to 50 meV left. The size correction (after Kumagai and Oba) uses a static permittivity of 9.5 to 9.6 by axis.", "A limit is the Fermi level at which the first of these native defects costs nothing, and says nothing of whether a dopant dissolves or is shallow.", "The remaining notes are on the crystal's structure and ground state.", "The gap in r²SCAN+rVV10 is typically 20 to 30% too narrow, by our tests."], "caution": "Some of these results are doubtful; see the notes after them.", "values": {"host_band_gap_eV": 2.11, "p_type_limit_above_valence_band_eV": -0.42, "n_type_limit_below_conduction_band_eV": -0.19, "growth_for_these_limits": "the best for each doping"}, "structure": {"cell": {"a": 4.051, "c": 11.604}, "sites": [["Cd", "1a", 0, 0, 0], ["Zn", "1d", 0, 0, 0.5], ["Zn", "2f", 0.5, 0.5, 0.2616], ["Se", "2g", 0, 0.5, 0.1432], ["Se", "2g", 0, 0.5, 0.6192]], "relaxed_in": "r²SCAN+rVV10", "starting_structure": "a calculated one from the Alexandria database"}, "ground_state": {"method": "r²SCAN+rVV10", "program": "our DFT code", "energy_above_hull_meV_per_atom": 10, "magnetic_order": "none"}, "notes_on_the_results": {"notes": ["Aligned by the mean electrostatic potential, HSE06's valence-band top lies 0.31 eV below r²SCAN+rVV10's, and its conduction-band bottom 0.26 eV above r²SCAN+rVV10's, whose gap is 1.54 eV with the supercell's settings. The chemical potentials are bounded by the crystal's competing phases, calculated in our DFT code with r²SCAN+rVV10 at 0 K. Any lower form of its own formula is ignored. These energies put the crystal 10 meV per atom above its competing phases of other formulas, which is within the functional's error, so it is taken as level with them, which narrows the chemical potentials' range or fixes them.", "p-type limit: −0.42 eV, counted from the valence-band top into the gap, and so inside the band. Only with the Fermi level there would interstitial Zn (2+) cost nothing. This is with chemical potentials, counted from the elements at 0 K, of −1.45 eV for Cd, −1.66 eV for Zn and 0.00 eV for Se, in equilibrium with elemental Se, solid CdSe from the Materials Project and solid ZnSe from the Materials Project.", "In that growth, with the Fermi level at the valence-band top, the formation energies, in the order in which the donors would pin it, are 0.84 eV for interstitial Zn (2+), 0.89 eV for Se on Cd (2+), 0.92 eV for Se on Zn (2+), 1.08 eV for interstitial Cd (2+), 1.46 eV for the Se vacancy (2+), 0.94 eV for Se on Cd (+, spin 1/2), 3.84 eV for Zn on Se (4+), 3.94 eV for Cd on Se (4+), 1.13 eV for Se on Zn (+, spin 1/2), 3.42 eV for Cd on Se (3+, spin 1/2), 3.83 eV for Zn on Se (3+, spin 1/2), 2.88 eV for Cd on Se (2+), 3.59 eV for Zn on Se (2+), 2.69 eV for interstitial Cd (+, spin 1/2), 3.94 eV for Cd on Se (+, spin 1/2) and 4.40 eV for Zn on Se (+, spin 1/2). Where a defect costs more at a greater charge, by these energies it never takes that charge with the Fermi level in the gap. Interstitial Zn (2+) has 4 Se at 2.44 to 2.49 Å and 2 Zn at 2.94 to 2.98 Å.", "n-type limit: −0.19 eV, counted from the conduction-band bottom into the gap, and so inside the band. Only with the Fermi level there would the Cd vacancy (2−) cost nothing. By HSE06's edges that is too near the edge to tell whether n-type doping is hindered. This is with chemical potentials, counted from the elements at 0 K, of 0.00 eV for Cd, −0.20 eV for Zn and −1.45 eV for Se, in equilibrium with elemental Cd, solid CdSe from the Materials Project and solid ZnSe from the Materials Project.", "In that growth, with the Fermi level at the conduction-band bottom, the formation energies, in the order in which the acceptors would pin it, are 0.37 eV for the Cd vacancy (2−), 0.50 eV for the Zn vacancy (2−), 1.81 eV for the Se vacancy (2−), 2.79 eV for Zn on Se (2−), 3.04 eV for Cd on Se (2−), 1.61 eV for the Se vacancy (−, spin 1/2), 6.44 eV for Zn on Se (4−), 4.96 eV for Zn on Se (3−, spin 1/2), 6.75 eV for Cd on Se (4−), 5.19 eV for Cd on Se (3−, spin 1/2), 3.91 eV for interstitial Se (2−), 1.98 eV for the Cd vacancy (−, spin 1/2), 2.08 eV for the Zn vacancy (−, spin 1/2), 2.37 eV for Zn on Se (−, spin 1/2), 2.41 eV for Cd on Se (−, spin 1/2) and 3.88 eV for interstitial Se (−, spin 1/2). Where a defect costs more at a greater charge, by these energies it never takes that charge with the Fermi level in the gap. Around the Cd vacancy (2−), its 4 nearest Se (at first 2.62 Å away) move about 0.3 Å inwards.", "Se on Cd (4+), Se on Cd (3+), Se on Zn (4+) and Se on Zn (3+) are left out, since each doesn't hold that charge here, and takes electrons from the valence band or from distant atoms. Whether a defect holds a charge was tested only in PBEsol or r²SCAN, so a state that is left out might be held with the Fermi level between r²SCAN's band edge and HSE06's. The p-type limit lies beyond r²SCAN's own band edge, so such a state could pin the Fermi level sooner. A hole or an electron in a wide orbital that is made of a band's own states is taken to move with that band's edge from r²SCAN to HSE06. The formation energies above include that change, which is 0.31 eV for the Cd vacancy (−, spin 1/2), 0.31 eV for the Zn vacancy (−, spin 1/2), 0.52 eV for Cd on Se (4−), 0.26 eV for Cd on Se (3−, spin 1/2), 0.52 eV for Zn on Se (4−) and 0.26 eV for Zn on Se (3−, spin 1/2)."]}, "run_times": {"this_property": ["Our DFT code, r²SCAN single point, 2 runs (8 atoms): 9 s (50 k-points) and 14 s (196 k-points) on 4 vCPUs (AMD EPYC).", "Our DFT code, r²SCAN single point with band energies, 3 runs (8 atoms): from 7 s (50 k-points, bands at 3 k-points) to 16 s (50 k-points, bands at 58 k-points) on 4 vCPUs (AMD EPYC), summing to 33 s.", "Our DFT code, HSE06 single point (8 atoms, 50 k-points): 25 s on 16 vCPUs (AMD EPYC).", "Our DFT code, r²SCAN DFPT Γ-point phonons, permittivity and Born charges with their ground state (8 atoms, 100 k-points, 324-point k-mesh for the density and further k-points of its own for the field's response): 54 s on 16 vCPUs (AMD EPYC).", "pydefect, finite-size charge corrections, 100 runs: 2 to 4 s each on 4 vCPUs (AMD EPYC), summing to 4.3 min.", "Its runs, timed or not, include those on the perfect crystal, and any on an element, but not those behind its hull of competing phases."]}}